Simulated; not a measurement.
{"material": "amorphous Hf₅₃Al₃₉Nb₈ oxide", "family": "amorphous high-κ oxides", "design": {"base": "Hf", "second": "Al", "second_percent": 39, "third": "Nb", "third_percent": 8, "fourth": null, "fourth_percent": 0, "nitrogen": 0}, "nominal_atomic_percent": {"Al": 13.71, "Hf": 18.63, "Nb": 2.81, "O": 64.85}, "method": "One cell of this glass, which learned potentials quenched from the melt and DFT then relaxed. One cell's values scatter about the glass's. Springs kept the hot anions from pairing. So fast a quench leaves more disorder than a real glass has, and the composition may really crystallise or unmix. VASP then calculated the cells in r²SCAN+rVV10 at one k-point, without spin. A learned potential proposes how the ions follow a strain or a field, and directions in which it slides are pinned. That can leave one cell's modulus a fifth too high. The moduli are Voigt's averages, an upper bound. Neighbours are counted within 1.32 times the cation's usual distance to its three nearest anions, and their means are over the cations. The mean bond length averages each kind of bond's median. The formation energy is from the elements' crystals and molecules, with no correction. The electrons' responses are plain r²SCAN's. The spectrum is of independent electrons on a finer mesh, with the empty bands raised by HSE06's shift. Tauc's line is fitted where α is 30,000 to 200,000 per cm, and no gap is given where it ends well below the cells' lowest transitions. The index is at 633 nm, from ε∞ in a finite field, with that spectrum's dispersion.", "check_against_measurements": {"summary": "Against measurements on dense films and bulk glasses of oxides and oxynitrides, this method's mean error, and its root-mean-square error in a change, were: density 1% low and 5% (45 cases); Young's modulus 18% low and 21% (29 cases); index 1% high and 3% (34 cases); dielectric constant κ 3% low and 37% (76 cases); Tauc gap 13% low and 23% (31 cases, and 1 with no value). Over amorphous materials of all sorts, they were 1% high and 2% for 50 bond lengths, and 1% high and 13% for 53 coordination numbers. No formation energy or thermal conductivity was compared.", "properties": {"density": {"bar": "met", "least_change_taken_as_resolved": "12%"}, "Young's modulus": {"bar": "missed, with an error in a change of 21% (23% among films), against a bar of 11% and 64% for predicting no change", "least_change_taken_as_resolved": "26%"}, "refractive index": {"bar": "missed, with an error in a change of 4.1% among films, against a bar of 3.5% and 19% for predicting no change", "least_change_taken_as_resolved": "7%"}, "dielectric constant κ": {"bar": "missed, with an error in a change of 37% (45% among films), against a bar of 15% and 90% for predicting no change", "least_change_taken_as_resolved": "57%"}, "Tauc gap": {"bar": "missed, with an error in a change of 23%, against a bar of 9% and 39% for predicting no change", "least_change_taken_as_resolved": "26%"}, "mean bond length": {"bar": "missed, with an error in a change of 2.7% among films, against a bar of 2% and 22% for predicting no change", "least_change_taken_as_resolved": "4%"}, "mean coordination number": {"bar": "missed, with an error in a change of 13% (15% among films), against a bar of 10% and 69% for predicting no change", "least_change_taken_as_resolved": "17%"}}}, "atoms_in_the_cell": {"Al": 13, "Hf": 18, "Nb": 3, "O": 63}, "density_g_per_cm3": 6.921, "youngs_modulus_gpa": 123.695, "mean_coordination": 5.588, "mean_bond_length_angstrom": 1.995, "formation_energy_ev_per_atom": -3.442, "bulk_modulus_gpa": 95.046, "shear_modulus_gpa": 48.202, "failures": [], "structure_from_the_learned_potential": {"cubic_cell_side_angstrom": 10.52, "positions_angstrom": {"Al": [[9.367, 0.4, 6.787], [5.412, 1.538, 10.232], [7.965, 1.853, 9.579], [2.584, 0.691, 3.034], [1.077, 9.225, 7.091], [6.725, 1.662, 7.143], [9.713, 3.148, 7.087], [2.622, 8.785, 4.729], [9.085, 4.189, 1.296], [0.293, 2.095, 10.274], [1.723, 3.61, 7.866], [8.338, 6.695, 5.406], [6.912, 4.567, 6.986]], "Hf": [[1.519, 6.665, 9.612], [7.419, 1.351, 2.16], [7.442, 3.843, 4.366], [5.193, 8.747, 2.754], [3.488, 0.534, 7.574], [4.73, 5.919, 4.428], [6.301, 9.04, 6.638], [2.976, 9.905, 10.5], [6.552, 8.902, 10.191], [1.488, 2.055, 5.201], [0.873, 7.295, 2.115], [8.95, 7.017, 8.429], [8.041, 7.051, 2.503], [6.817, 5.07, 9.979], [1.149, 5.944, 5.684], [10.364, 9.747, 9.829], [9.944, 9.562, 3.827], [5.151, 0.825, 4.42]], "Nb": [[1.424, 4.4, 2.276], [4.473, 4.024, 1.789], [4.071, 6.21, 7.634]], "O": [[5.018, 5.158, 0.473], [9.849, 6.434, 6.417], [5.612, 9.454, 8.476], [8.84, 0.271, 2.805], [10.183, 1.764, 5.993], [0.792, 3.995, 6.399], [5.76, 0.223, 2.564], [6.878, 0.565, 0.095], [6.264, 2.208, 8.835], [5.85, 9.401, 4.717], [5.462, 5.052, 8.16], [0.179, 3.29, 1.035], [8.503, 1.994, 7.861], [5.534, 2.528, 1.164], [1.269, 8.704, 3.509], [7.842, 5.557, 1.133], [0.983, 0.737, 3.742], [10.256, 5.479, 1.943], [6.569, 5.602, 5.569], [2.444, 9.618, 8.441], [5.644, 4.282, 3.401], [8.559, 8.892, 9.491], [9.359, 1.05, 10.322], [1.374, 8.498, 0.336], [2.603, 2.278, 7.122], [10.178, 9.606, 5.826], [1.176, 6.071, 3.765], [1.099, 3.421, 3.784], [5.196, 0.685, 6.519], [4.614, 8.86, 0.697], [3.957, 0.957, 9.518], [3.605, 9.949, 3.743], [8.318, 3.199, 2.594], [8.008, 5.098, 8.284], [3.715, 7.57, 3.902], [1.853, 7.824, 6.107], [8.575, 8.091, 4.277], [6.999, 8.571, 1.621], [0.326, 2.986, 8.706], [6.834, 1.854, 4.077], [8.557, 4.001, 6.07], [8.071, 3.392, 10.462], [9.684, 8.244, 1.959], [0.017, 0.001, 8.036], [6.267, 3.095, 6.235], [3.396, 1.904, 4.145], [3.334, 4.966, 3.084], [1.249, 0.633, 10.364], [3.148, 0.575, 1.468], [8.437, 5.615, 3.936], [2.321, 10.307, 5.996], [3.275, 5.435, 5.954], [6.973, 7.022, 9.578], [1.998, 6.033, 0.95], [4.862, 7.459, 6.497], [7.625, 0.123, 6.631], [6.063, 6.953, 3.236], [10.178, 6.005, 9.662], [2.299, 5.159, 8.383], [2.766, 3.376, 1.25], [3.471, 7.254, 9.002], [0.352, 8.065, 8.411], [7.716, 7.678, 6.834]]}}, "structure_relaxed_by_dft": {"cubic_cell_side_angstrom": 10.518, "positions_angstrom": {"Al": [[9.366, 0.398, 6.793], [5.405, 1.538, 10.233], [7.964, 1.86, 9.571], [2.588, 0.692, 3.045], [1.072, 9.224, 7.099], [6.718, 1.65, 7.139], [9.708, 3.144, 7.086], [2.633, 8.782, 4.737], [9.082, 4.207, 1.29], [0.288, 2.096, 10.282], [1.721, 3.604, 7.866], [8.345, 6.686, 5.407], [6.904, 4.56, 6.981]], "Hf": [[1.508, 6.659, 9.607], [7.425, 1.355, 2.145], [7.453, 3.836, 4.355], [5.191, 8.75, 2.753], [3.486, 0.521, 7.571], [4.74, 5.924, 4.417], [6.295, 9.027, 6.627], [2.974, 9.903, 10.496], [6.551, 8.904, 10.187], [1.493, 2.06, 5.209], [0.879, 7.32, 2.111], [8.943, 7.022, 8.43], [8.043, 7.058, 2.506], [6.816, 5.07, 9.98], [1.152, 5.939, 5.675], [10.36, 9.745, 9.835], [9.949, 9.567, 3.832], [5.169, 0.833, 4.414]], "Nb": [[1.418, 4.414, 2.285], [4.473, 4.029, 1.784], [4.059, 6.209, 7.622]], "O": [[5.014, 5.164, 0.458], [9.854, 6.423, 6.423], [5.589, 9.44, 8.467], [8.839, 0.27, 2.805], [10.188, 1.759, 5.997], [0.797, 3.989, 6.397], [5.76, 0.228, 2.558], [6.871, 0.559, 0.092], [6.265, 2.194, 8.831], [5.862, 9.402, 4.707], [5.456, 5.055, 8.151], [0.179, 3.307, 1.035], [8.506, 1.984, 7.856], [5.538, 2.529, 1.164], [1.278, 8.707, 3.521], [7.835, 5.561, 1.137], [0.984, 0.736, 3.752], [10.249, 5.493, 1.949], [6.569, 5.599, 5.566], [2.419, 9.617, 8.45], [5.645, 4.279, 3.399], [8.55, 8.908, 9.479], [9.347, 1.055, 10.331], [1.373, 8.498, 0.331], [2.604, 2.271, 7.133], [10.18, 9.596, 5.836], [1.187, 6.075, 3.75], [1.097, 3.426, 3.791], [5.193, 0.668, 6.512], [4.609, 8.861, 0.698], [3.953, 0.953, 9.51], [3.617, 9.956, 3.761], [8.332, 3.202, 2.583], [8.002, 5.096, 8.277], [3.716, 7.573, 3.886], [1.857, 7.811, 6.115], [8.581, 8.086, 4.283], [6.993, 8.568, 1.614], [0.322, 2.982, 8.707], [6.852, 1.852, 4.065], [8.556, 3.997, 6.068], [8.072, 3.397, 10.456], [9.687, 8.267, 1.966], [0.013, 0.0, 8.043], [6.264, 3.082, 6.229], [3.394, 1.903, 4.16], [3.341, 4.973, 3.078], [1.244, 0.637, 10.373], [3.146, 0.563, 1.479], [8.439, 5.614, 3.934], [2.319, 10.292, 6.001], [3.266, 5.434, 5.945], [6.99, 7.022, 9.582], [1.994, 6.038, 0.95], [4.855, 7.46, 6.472], [7.625, 0.111, 6.635], [6.072, 6.954, 3.245], [10.163, 6.003, 9.679], [2.286, 5.163, 8.372], [2.768, 3.372, 1.26], [3.458, 7.26, 8.985], [0.347, 8.059, 8.412], [7.713, 7.668, 6.835]]}}, "run_times": ["melt and quench on the learned potential PET-MAD-S 1.6, 6 runs (96 to 99 atoms): 4,808 to 5,244 s each on 4 vCPUs (AMD EPYC).", "r²SCAN+rVV10 relaxation in VASP, 6 runs (96 to 99 atoms): 235 to 590 s each on 16 vCPUs (AMD EPYC, Intel Xeon).", "r²SCAN response to a field in VASP, 4 runs (97 to 99 atoms): 803 to 1,854 s each on 16 vCPUs (AMD EPYC, Intel Xeon).", "r²SCAN+rVV10 force constants in VASP, 4 runs (97 to 99 atoms): 507 to 753 s each on 16 vCPUs (AMD EPYC, Intel Xeon).", "r²SCAN+rVV10 elastic constants in VASP, 6 runs (96 to 99 atoms): 755 to 1,216 s each on 16 vCPUs (AMD EPYC, Intel Xeon).", "HSE06 levels in VASP, 4 runs (97 to 99 atoms): 162 to 233 s each on 16 vCPUs (AMD EPYC, Intel Xeon).", "r²SCAN optical spectrum in VASP, 4 runs (97 to 99 atoms): 492 to 764 s each on 16 vCPUs (AMD EPYC, Intel Xeon)."]}